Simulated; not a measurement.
{"formula": "LaAcCr2O8", "space_group": "I-4m2", "property": "magnetic ground state among collinear orders", "method": {"name": "r²SCAN+U (U = 1 eV on Cr)", "program": "dft", "known_error": "On oxides and halides with a U in our tests, it told rightly whether a magnet has a net moment or is an antiferromagnet in 158 of 184, missed measured ordered moments by 0.3 μB on average, and gave an order to 10 of 11 that really have none."}, "notes": ["The moments are spins alone, and a site's is that within a sphere whose radius is about 0.4 of its atom's shortest bond.", "A label such as Cr1 counts that element's sites, in the structure's order.", "The values with spin–orbit coupling rest on a further run, with no atom moved and the spins started along c. All the others leave it out."], "caution": "Some of these results are doubtful; see the notes after them.", "structure": {"cell": {"a": 7.527, "c": 6.588}, "sites": [["La", "2a", 0, 0, 0], ["Cr", "2b", 0, 0, 0.5], ["Cr", "2c", 0, 0.5, 0.25], ["Ac", "2d", 0, 0.5, 0.75], ["O", "8i", 0.1706, 0, 0.3311], ["O", "8i", 0.325, 0, 0.9134]], "relaxed_in": "r²SCAN+U (U = 1 eV on Cr)", "starting_structure": "a calculated one from the Alexandria database"}, "values": {"magnetic_order": "ferrimagnetic", "kind_of_order_is_decided_in_this_method": true, "net_moment_μB_per_formula_unit": 0.0, "site_moments_μB": {"Cr1": 0.76, "Cr2": -0.76}, "with_spin_orbit": {"sizes_of_spin_moments_μB": {"Cr": 0.76}}, "without_it_on_the_same_k_points": {"sizes_of_spin_moments_μB": {"Cr": 0.76}}, "list_of_orders": [{"order": "the ground state's order (spins opposed in all of the Cr1–Cr2 pairs at 4.11 Å and none of the Cr1–Cr1 pairs at 6.26 Å)", "energy_meV_per_magnetic_atom": -8.4}, {"order": "spins opposed in 3/4 of the Cr1–Cr2 pairs at 4.11 Å and half of the Cr1–Cr1 pairs at 6.26 Å", "energy_meV_per_magnetic_atom": -6.0}, {"order": "spins opposed in half of the Cr1–Cr2 pairs at 4.11 Å and half of the Cr1–Cr1 pairs at 6.26 Å", "energy_meV_per_magnetic_atom": -4.6}, {"order": "parallel spins", "energy_meV_per_magnetic_atom": 0}]}, "ground_state": {"method": "r²SCAN+U", "program": "dft", "energy_above_hull_meV_per_atom": 24}, "notes_on_the_results": {"notes": ["By their coarse meshes of k-points, the list's energies can be several meV off.", "Its opposed Cr moments are equal, as in an antiferromagnet, and it counts as ferrimagnetic only because no symmetry relates their sites. Spins are opposed in all of the Cr1–Cr2 pairs at 4.11 Å.", "This is the lowest state found from 13 collinear starts. The list's distances and energies, per Cr, are from rougher runs with fewer k-points, on the structure relaxed from parallel spins. With the full k-points, and relaxed only where that promised a gain, this state lies 8.3 meV per Cr below parallel spins. Relaxing this order promised next to no gain, so its structure is the one to which the parallel start relaxed. The list leaves out further states, from −4.6 up.", "The electrons with a U may settle in several states, and this is the lowest that a search found in this cell. A run that starts from free atoms' orbitals, with high parallel spins, ends instead in a metal. That lies 10 meV per atom above the lowest state that a search of the orbitals finds, with both on a starting guess that a learned potential had relaxed and DFT hadn't.", "In our tests on oxides of tetravalent or pentavalent Cr, so narrow a gap in r²SCAN with a U was typically a quarter of HSE06's. So it may be several times too narrow, though the only one that we could set against measurement was too wide."]}}